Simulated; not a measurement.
{"formula": "CuMnSe2", "space_group": "P-42m", "property": "relaxed structure and formation energy", "method": {"name": "r²SCAN", "program": "dft", "known_error": "On magnetic metals in our tests, it missed measured formation enthalpies by 0.08 eV per atom and volumes by 2% on average. Its competing phases and elements may have used any of our builds. Put on one zero, their energies agreed within 0.13 meV per atom in nine of ten, but about one magnetic run in fifty ended in another state."}, "notes": ["A learned potential took the relaxation's first steps, and DFT finished it. No distortion of lower symmetry was looked for, except any that an order of spins or orbitals brings, so the crystal may be unstable against one.", "The hull is built from a list of measured and predicted phases of these elements, in the same method. Most of those were relaxed by a learned potential and then loosely by DFT, which in a few left the potential's cell as it was.", "In our tests the cohesive energies of 22 transition metals missed by 0.4 eV per atom on average, and a compound carries its elements' errors in proportion.", "The states at the Fermi level are averaged over about 0.1 eV.", "A label such as Cu1 counts that element's sites, in the structure's order.", "The formation energy is relative to fcc Cu, antiferromagnetic δ-Mn (lower in r²SCAN than its usual form) and trigonal Se.", "Our list of phases has no other structure of this formula, so none was compared.", "Without a U, r²SCAN can turn an insulating sulfide or selenide with moments into a metal, as r²SCAN did GaV₄S₈ in our tests, though most such metals had no gap in HSE06 either.", "r²SCAN can give a metal moments that are too large, or that the real one lacks, and can choose the wrong order."], "values": {"formation_energy_eV_per_atom": -0.522, "energy_above_hull_meV_per_atom": 57, "cohesive_energy_eV_per_atom": 3.57, "band_gap_eV": 0.0, "states_at_fermi_level_per_eV_per_atom": 0.4, "unenhanced_sommerfeld_coefficient_mJ_per_K2_per_mol_of_atoms": 0.95, "density_g_per_cm3": 5.12, "volume_Å3_per_atom": 22.42, "magnetic_order": "ferromagnetic", "kind_of_order_is_decided_in_this_method": true, "net_moment_μB_per_formula_unit": 4.0, "dimensions_of_bonding": 3, "is_polar": false, "nearest_neighbours_Å": {"Cu–Se": 2.41, "Mn–Se": 2.47}, "neighbours": {"Cu1": "4 Se at 2.48 Å, 2 Cu at 2.71 Å and 4 Mn at 2.87 Å [CuSe₄ tetrahedron]", "Cu2": "4 Se at 2.41 Å and 2 Cu at 2.71 Å [CuSe₄ tetrahedron, angles 107 to 115°]", "Mn": "4 Se at 2.47 Å and 2 Cu at 2.87 Å [MnSe₄ tetrahedron]", "Se": "2 Cu at 2.41 and 2.48 Å and 2 Mn at 2.47 Å"}, "lowest_mixture_of_other_formulas": [{"formula": "CuMn2Se4", "space_group": "Fd-3m", "share_of_atoms": 0.438, "formation_energy_eV_per_atom": -0.651, "structure_is_by_analogy": true}, {"formula": "Cu3Se2", "space_group": "P-42_1m", "share_of_atoms": 0.312, "formation_energy_eV_per_atom": -0.191, "structure_is_from": "the Materials Project"}, {"formula": "MnSe", "space_group": "F-43m", "share_of_atoms": 0.25, "formation_energy_eV_per_atom": -0.94, "structure_is_from": "the Materials Project"}], "energy_above_that_mixture_meV_per_atom": 57}, "structure": {"cell": {"a": 5.75, "c": 5.426}, "sites": [["Cu", "1a", 0, 0, 0], ["Cu", "1c", 0, 0, 0.5], ["Mn", "2e", 0.5, 0, 0], ["Se", "4n", 0.2501, 0.2501, 0.2602]], "relaxed_in": "r²SCAN", "before_relaxation": {"source": "a guess, made by putting other elements into another crystal's structure, and relaxing or resizing it with learned potentials", "space_group": "P-42m", "cell": {"a": 5.676, "c": 5.583}, "sites": [["Cu", "1a", 0, 0, 0], ["Cu", "1c", 0, 0, 0.5], ["Mn", "2e", 0.5, 0, 0], ["Se", "4n", 0.2505, 0.2505, 0.2598]]}}, "notes_on_the_results": {"notes": ["Through its 4 Se, Cu1 shares edges with 2 Cu and 4 Mn. Through its 4 Se, Cu2 shares edges with 2 Cu, and corners with 8 Mn. Through its 4 Se, Mn shares edges with 2 Cu, and corners with 4 Cu and 4 Mn (Mn–Se–Mn 110°).", "The MnSe in the mixture lies 40 meV per atom below its usual form, which is in space group Fm-3m (COD 1541251).", "The relaxed crystal is itself among the listed phases, one built by analogy with a form of CuFeSe₂."]}, "run_times": {"relaxation_and_ground_state": ["The learned potential PET-OMat, first guess at the structure, which DFT may not use (8 atoms): 6 s on 4 vCPUs (AMD EPYC).", "r²SCAN single point, 5 runs (8 atoms, spin-polarised): from 17 s (48 k-points) to 85 s (490 k-points) on 4 vCPUs (Intel Xeon), summing to 4.0 min.", "r²SCAN single point, 8 runs (spin-polarised): from 13 s (16 atoms, 128 k-points, light settings) to 83 s (32 atoms, 64 k-points, light settings) on 16 vCPUs, summing to 5.4 min.", "r²SCAN relaxation, 2 runs (spin-polarised, 6 steps): 30 s (8 atoms, 250 k-points) and 44 s (16 atoms, 5×5×5 k-mesh) on 16 vCPUs.", "r²SCAN single point with band energies (8 atoms, 490 k-points, bands at 138 k-points, spin-polarised): 21 s on 16 vCPUs (AMD EPYC).", "r²SCAN single point with band energies (8 atoms, 490 k-points, bands at 11 k-points, spin-polarised): 64 s on 4 vCPUs (Intel Xeon).", "Together these used 2.2 vCPU-hours."]}}